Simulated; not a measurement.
{"material": "Dy on Ga₂AsP(110)", "family": "semiconductors under one contact", "design": {"semiconductor": "Ga2AsP", "face": "(110)", "contact": "Dy"}, "name": "Dy on Ga₂AsP(110)", "semiconductor": "Ga2AsP", "semiconductor_face": "(110)", "contact": "Dy", "contact_structure": "hcp", "contact_space_group": "P6_3/mmc", "spin": "none, so any magnetic order is left out", "terminating_element": null, "segregated_element": null, "method": "Periodic cells of alternating semiconductor and contact, each with two interfaces and its own orientation of the contact, which takes the strain. The learned potential PET-MAD chose each cell's endings and arrangement. Our DFT code then relaxed all but the semiconductor's middle in r²SCAN (PAW, 480 eV). A barrier joins r²SCAN's Fermi level to the bulk's HSE06 band edges through the electrostatic potential in that middle, with spin–orbit coupling in the valence edge. It and the interface energy are means of the cell's two interfaces. The interface energy is against the bulk semiconductor and the strained contact, whose strain energy is the learned potential's, at the chemical potentials given, which are in the middle of any range that is left free, and against the pure element for any added atoms. That with no reservoir has each cell at the potentials that favour it least, of those that the two crystals allow with the difference between the two mixed elements held as given. A relaxation has settled once its forces are under 0.12 eV/Å and the next step promises under 0.03 eV, or once they are under 0.35 eV/Å and two steps have gained under 0.03 eV.", "check_against_measurements": {"summary": "The calculated electron barriers were compared with 84 published values, for cleanly laid metals and a few silicides on 16 semiconductors, and their difference between two semiconductors under one contact was 0.42 eV off (root mean square), or 0.38 eV without two partly finished cases. Diamond, SiC, GaN and ZnO were then set aside, as their barriers had been 0.6 to 1.2 eV off in separate checks of changing the contact, and on the other eleven it was 0.30 eV off, against 0.58 eV for predicting none, with barriers that were 0.16 eV too low on average, and nearly 0.4 eV on ZnS, ZnTe and CdTe. The difference between two contacts on one III–V crystal was worse than predicting none, and so was that between two nitrides or other such compounds on Si or Ge. On Ge, counting a later comparison, six of the seven contacts that were calculated under 0.35 eV measure 0.49 to 0.60. The ordered alloys, InAs, GaSb, AlSb, AlP, BP, BAs, BeTe, CdSe, the polar faces of CdS, compound contacts on any of these but Si and Ge, hole barriers, interface energies and the effect of changing the face are unchecked.", "properties": {"electron barrier": {"bar": "missed, with an error in a change of 0.42 eV, against a bar of 0.40 and 1.50 for predicting no change, once two partly finished cases are counted", "least_change_taken_as_resolved": "0.45 eV"}}, "failed": {"a barrier's change between two contacts on one III–V crystal": "an error in a change of 0.22 eV, against a bar of 0.40 and 0.17 for predicting no change", "a barrier's change between two nitrides or other such compounds on Si or Ge": "an error in a change of 0.36 eV, against a bar of 0.40 and 0.26 for predicting no change"}}, "known_limit": "Where our DFT code holds a lanthanide's 4f shell in the core, it uses pslibrary's PAW files with an added f projector. That projector was set by agreement with VASP, so a repeat in VASP isn't wholly independent.", "notes": ["arsenic's chemical potential is against its layers as r²SCAN relaxed them, which lie much further apart than in grey arsenic", "the 4f electrons of Dy are held in the core, as for a trivalent atom", "every interface is clean and at 0 K; the search lets the outer 3 to 4 Å of each crystal mix, which for a reactive metal can take up most or all of the contact, as that may be only 11 Å thick", "the search is short and can miss the lowest arrangement, and the barriers have no image lowering or band bending", "the k-mesh is shifted to leave out the zone's centre, so states at a band's very edge aren't sampled; a negative barrier means that the Fermi level lies in the band, and its size is rough", "VASP supplied the band edges' small steps from the k-mesh to the true extrema, and the spin–orbit shift", "the learned potential was given Y in place of Dy", "the two mixed elements' chemical potentials differ as the energies of formation of GaAs and GaP do, or as nearly as the contact allows", "Ga₂AsP is an ordered crystal, which stands for the alloy with equal parts"], "caution": "Some of these results are doubtful; see the notes after them.", "electron_barrier_eV": 0.94, "hole_barrier_eV": 0.87, "hse06_band_gap_eV": 1.81, "interface_energy_J_per_m2": -2.95, "interface_energy_with_no_reservoir_J_per_m2": -2.75, "values_are": "means over the cells", "cells_without_a_result": 0, "barrier_standard_error_eV": 0.22, "barrier_standard_error_is": "from the difference between a cell's two interfaces", "chemical_potentials_against_the_elements_eV": {"Ga": -0.44, "As": -0.44, "P": -0.59, "Dy": 0.0}, "cells": [{"contact_face": "(0001)", "contact_strains_percent": [2.4, -6.6], "area_angstrom2": 109.3, "formula": "As35Dy49Ga67P38", "electron_barrier_eV": 0.94, "hole_barrier_eV": 0.87, "interface_energy_J_per_m2": -2.95, "rough_electron_barriers_at_the_semiconductors_upper_and_lower_faces_from_the_field_in_its_middle_eV": [0.72, 1.17], "depth_of_the_deepest_atom_whose_bonding_differs_from_the_bulks_angstrom": 3.9, "k_mesh": [4, 2, 1], "largest_force_eV_per_angstrom": 0.103, "relaxation_settled": true, "thickest_mixed_layer_angstrom": 8.5, "contact_atoms": 49, "contact_atoms_over_3.6_angstrom_from_the_semiconductors": 2, "structure_from_the_learned_potential": {"lattice_angstrom": [[-7.861, 5.561, 0.0], [-3.93, -11.122, 0.0], [1.651, -0.945, 41.075]], "species": ["P", "Ga", "Dy", "Dy", "Dy", "Dy", "Dy", "Dy", "Dy", "Dy", "P", "P", "P", "Ga", "Dy", "P", "Dy", "Dy", "Dy", "Ga", "Dy", "Dy", "Ga", "Dy", "As", "Dy", "P", "As", "Dy", "Dy", "As", "Ga", "Dy", "As", "As", "Ga", "Ga", "P", "P", "Ga", "P", "Ga", "P", "P", "Ga", "Ga", "Ga", "Ga", "Ga", "Ga", "Ga", "Ga", "As", "As", "As", "As", "As", "Ga", "P", "Ga", "P", "Ga", "P", "Ga", "P", "Ga", "P", "As", "Ga", "As", "Ga", "As", "Ga", "As", "Ga", "As", "Ga", "Ga", "P", "Ga", "P", "Ga", "P", "Ga", "P", "Ga", "P", "As", "Ga", "As", "Ga", "As", "Ga", "As", "Ga", "As", "Ga", "Ga", "P", "Ga", "P", "Ga", "P", "Ga", "P", "Ga", "P", "As", "Ga", "As", "Ga", "As", "Ga", "As", "Ga", "As", "Ga", "Ga", "P", "Ga", "P", "Ga", "P", "Ga", "P", "Ga", "P", "As", "As", "Ga", "As", "As", "As", "Ga", "Ga", "Ga", "Ga", "Ga", "Ga", "Ga", "P", "Ga", "P", "P", "P", "Ga", "Dy", "Dy", "P", "Ga", "Ga", "Dy", "As", "As", "Dy", "Dy", "Dy", "Dy", "Dy", "Ga", "Dy", "Dy", "Ga", "P", "Ga", "As", "P", "As", "As", "Dy", "Dy", "Dy", "Dy", "Dy", "Dy", "Dy", "Dy", "Dy", "Dy", "Dy", "Dy", "Dy", "Dy", "Dy", "Dy", "Dy", "Dy", "Dy", "Dy"], "cartesian_positions_angstrom": [[-7.027, -9.047, -19.014], [-6.846, -0.325, -19.505], [-6.238, 2.764, -18.905], [-4.494, -2.478, -18.654], [-1.495, -0.424, -18.838], [-9.436, 1.508, -17.94], [-7.668, -2.248, -17.334], [-7.367, -6.559, -17.557], [-3.626, -7.177, -17.678], [-4.721, 0.348, -17.434], [-2.643, -1.479, -16.546], [-5.124, 2.734, -16.058], [-9.467, -0.522, -16.075], [-5.108, -4.578, -16.702], [-10.948, -6.386, -16.124], [-9.01, -4.477, -16.387], [-5.992, -9.514, -15.949], [-7.213, 0.928, -15.252], [-5.031, -2.002, -14.906], [-5.231, -6.887, -15.373], [-3.186, -4.839, -14.174], [-10.244, -2.719, -14.468], [-4.406, 1.074, -14.046], [-1.946, -1.222, -13.849], [-11.743, -4.979, -13.747], [-7.156, -4.987, -14.279], [-8.551, 1.92, -13.108], [-7.571, -2.284, -13.387], [-5.735, -8.45, -12.5], [-6.41, -0.044, -12.066], [-3.404, -6.754, -12.062], [-5.39, -3.545, -12.158], [-6.463, 3.646, -12.251], [-3.907, -1.479, -11.897], [-7.79, -6.601, -12.1], [-1.483, -2.436, -11.096], [-9.054, -1.989, -11.208], [-9.732, -4.059, -9.98], [-5.852, -4.179, -9.9], [-7.836, -5.472, -9.938], [-6.055, 1.517, -9.916], [-3.894, -5.534, -9.893], [-1.954, 1.418, -9.974], [-1.988, -4.122, -9.576], [-0.136, -0.134, -10.043], [-3.964, 0.174, -9.866], [-8.065, -0.077, -9.659], [-9.822, -2.922, -7.876], [-5.837, -2.827, -7.891], [-5.927, 2.767, -7.852], [-5.889, -8.427, -7.94], [-1.956, -2.736, -7.694], [-3.904, -6.999, -7.924], [-7.852, -6.963, -7.967], [-3.934, -1.319, -7.902], [-7.861, -1.471, -7.734], [-7.848, 4.251, -7.856], [-7.852, -5.56, -5.941], [-5.899, 1.403, -5.899], [-7.852, 0.064, -5.858], [-9.807, -4.198, -5.886], [-3.937, -5.551, -5.931], [-1.968, 1.408, -5.916], [-3.935, 0.065, -5.895], [-5.888, -4.19, -5.925], [-3.927, -11.045, -5.868], [-1.976, -4.184, -5.846], [-7.861, -6.951, -3.931], [-5.896, 2.732, -3.931], [-7.861, -1.39, -3.931], [-9.826, -2.83, -3.931], [-3.93, -6.951, -3.931], [-5.896, -8.391, -3.931], [-3.93, -1.39, -3.931], [-5.896, -2.83, -3.931], [-7.861, 4.171, -3.931], [-1.965, -2.83, -3.931], [-7.861, -5.512, -1.965], [-5.896, 1.39, -1.965], [-7.861, 0.049, -1.965], [-9.826, -4.171, -1.965], [-3.93, -5.512, -1.965], [-1.965, 1.39, -1.965], [-3.93, 0.049, -1.965], [-5.896, -4.171, -1.965], [-3.93, -11.073, -1.965], [-1.965, -4.171, -1.965], [-7.861, -6.951, 0.0], [-5.896, 2.732, 0.0], [-7.861, -1.39, 0.0], [-9.826, -2.83, 0.0], [-3.93, -6.951, 0.0], [-5.896, -8.391, 0.0], [-3.93, -1.39, 0.0], [-5.896, -2.83, 0.0], [-7.861, 4.171, 0.0], [-1.965, -2.83, 0.0], [-7.861, -5.512, 1.965], [-5.896, 1.39, 1.965], [-7.861, 0.049, 1.965], [-9.826, -4.171, 1.965], [-3.93, -5.512, 1.965], [-1.965, 1.39, 1.965], [-3.93, 0.049, 1.965], [-5.896, -4.171, 1.965], [-3.93, -11.073, 1.965], [-1.965, -4.171, 1.965], [-7.861, -6.951, 3.931], [-5.896, 2.732, 3.931], [-7.861, -1.39, 3.931], [-9.826, -2.83, 3.931], [-3.93, -6.951, 3.931], [-5.896, -8.391, 3.931], [-3.93, -1.39, 3.931], [-5.896, -2.83, 3.931], [-7.861, 4.171, 3.931], [-1.965, -2.83, 3.931], [-7.872, -5.541, 5.959], [-5.894, 1.417, 5.929], [-7.821, 0.042, 5.895], [-9.843, -4.148, 5.933], [-3.946, -5.52, 5.884], [-1.96, 1.36, 5.861], [-3.945, 0.081, 5.829], [-5.914, -4.194, 5.848], [-3.918, -11.09, 5.903], [-1.95, -4.2, 5.886], [-3.964, -1.382, 7.731], [-7.831, 4.194, 7.894], [-1.964, -2.762, 7.769], [-4.132, -6.827, 7.951], [-7.775, -1.519, 7.904], [-7.858, -6.969, 8.005], [-5.957, -8.478, 7.822], [-5.899, 2.728, 7.933], [-9.935, -2.795, 7.901], [-5.711, -3.057, 7.89], [-5.257, -4.868, 9.643], [-4.154, -0.065, 9.73], [-7.838, 0.107, 9.714], [-1.957, -4.157, 9.638], [-7.776, 5.661, 9.86], [-2.062, 1.25, 9.84], [-5.919, 1.52, 10.006], [-10.01, -3.818, 10.036], [-7.398, -6.195, 10.319], [-3.066, -6.734, 10.604], [-7.412, -3.03, 10.578], [-4.622, -1.758, 11.348], [-3.521, -3.876, 11.554], [-5.83, -8.301, 11.606], [-8.326, 2.011, 11.897], [-7.489, 4.667, 12.098], [-8.464, -0.846, 12.05], [-5.018, 3.293, 12.313], [-2.42, -0.297, 12.416], [-5.869, -5.595, 12.632], [-10.695, -4.239, 13.819], [-6.096, -1.291, 13.584], [-7.402, -3.816, 14.464], [-2.486, -5.26, 14.197], [-6.399, -8.593, 14.379], [-1.448, -2.523, 14.813], [-4.992, 1.199, 14.305], [-8.278, -6.084, 14.81], [-3.973, -7.424, 15.167], [-1.128, 0.069, 14.982], [-4.441, -3.204, 15.18], [-8.347, -1.66, 15.428], [-3.559, -0.47, 16.122], [-7.395, 0.969, 16.159], [-5.641, -5.665, 16.586], [-8.756, -4.581, 17.501], [-4.594, 2.888, 16.747], [-7.897, 4.249, 17.254], [-4.852, -9.281, 17.204], [-6.288, -2.2, 17.27], [-10.128, -1.3, 17.59], [-3.027, -3.497, 17.746], [-8.419, 1.598, 19.756], [-5.369, 0.442, 19.128], [-2.375, -0.633, 19.95], [-8.036, -1.88, 20.44], [-5.741, -4.087, 20.009], [-11.046, -4.042, 20.22], [-8.264, -5.521, 22.027], [-3.343, -6.189, 20.836], [-9.612, -7.234, 19.662], [-6.323, -7.924, 19.912]]}, "structure_relaxed_in_r2scan": {"lattice_angstrom": [[-7.861, 5.561, 0.0], [-3.93, -11.122, 0.0], [1.602, -0.734, 40.701]], "species": ["P", "Ga", "Dy", "Dy", "Dy", "Dy", "Dy", "Dy", "Dy", "Dy", "P", "P", "P", "Ga", "Dy", "P", "Dy", "Dy", "Dy", "Ga", "Dy", "Dy", "Ga", "Dy", "As", "Dy", "P", "As", "Dy", "Dy", "As", "Ga", "Dy", "As", "As", "Ga", "Ga", "P", "P", "Ga", "P", "Ga", "P", "P", "Ga", "Ga", "Ga", "Ga", "Ga", "Ga", "Ga", "Ga", "As", "As", "As", "As", "As", "Ga", "P", "Ga", "P", "Ga", "P", "Ga", "P", "Ga", "P", "As", "Ga", "As", "Ga", "As", "Ga", "As", "Ga", "As", "Ga", "Ga", "P", "Ga", "P", "Ga", "P", "Ga", "P", "Ga", "P", "As", "Ga", "As", "Ga", "As", "Ga", "As", "Ga", "As", "Ga", "Ga", "P", "Ga", "P", "Ga", "P", "Ga", "P", "Ga", "P", "As", "Ga", "As", "Ga", "As", "Ga", "As", "Ga", "As", "Ga", "Ga", "P", "Ga", "P", "Ga", "P", "Ga", "P", "Ga", "P", "As", "As", "Ga", "As", "As", "As", "Ga", "Ga", "Ga", "Ga", "Ga", "Ga", "Ga", "P", "Ga", "P", "P", "P", "Ga", "Dy", "Dy", "P", "Ga", "Ga", "Dy", "As", "As", "Dy", "Dy", "Dy", "Dy", "Dy", "Ga", "Dy", "Dy", "Ga", "P", "Ga", "As", "P", "As", "As", "Dy", "Dy", "Dy", "Dy", "Dy", "Dy", "Dy", "Dy", "Dy", "Dy", "Dy", "Dy", "Dy", "Dy", "Dy", "Dy", "Dy", "Dy", "Dy", "Dy"], "cartesian_positions_angstrom": [[-6.942, -9.102, -18.961], [-6.271, -1.681, -20.386], [-6.34, 2.971, -18.594], [-4.273, -2.651, -18.44], [-1.445, -0.373, -18.578], [-9.386, 1.936, -17.373], [-7.504, -2.478, -17.396], [-7.35, -6.56, -17.529], [-3.835, -6.763, -17.656], [-4.943, 0.253, -17.752], [-2.884, -1.19, -16.418], [-4.929, 2.522, -16.109], [-9.369, -0.627, -16.305], [-5.22, -4.492, -16.417], [-10.701, -6.529, -15.701], [-8.824, -4.594, -16.124], [-6.03, -9.472, -15.958], [-7.132, 0.841, -15.31], [-5.047, -1.99, -14.851], [-5.234, -6.882, -15.237], [-3.085, -4.869, -14.194], [-10.219, -2.746, -14.582], [-4.421, 1.228, -14.018], [-1.983, -1.148, -13.806], [-11.784, -4.901, -13.631], [-7.109, -5.01, -14.038], [-8.54, 2.006, -13.283], [-7.62, -2.271, -13.335], [-5.669, -8.424, -12.458], [-6.477, -0.014, -12.127], [-3.373, -6.726, -12.048], [-5.374, -3.496, -12.118], [-6.587, 3.616, -11.926], [-3.981, -1.455, -11.859], [-7.886, -6.761, -12.03], [-1.616, -2.444, -11.15], [-9.028, -1.972, -11.202], [-9.719, -3.981, -9.954], [-5.869, -4.204, -9.885], [-7.878, -5.469, -9.953], [-6.084, 1.466, -9.866], [-3.906, -5.543, -9.888], [-1.993, 1.432, -9.946], [-2.014, -4.138, -9.6], [-0.085, -0.027, -10.102], [-3.992, 0.174, -9.856], [-8.057, -0.057, -9.665], [-9.819, -2.895, -7.855], [-5.862, -2.841, -7.898], [-5.951, 2.782, -7.831], [-5.914, -8.421, -7.928], [-1.966, -2.74, -7.722], [-3.923, -6.997, -7.909], [-7.875, -6.948, -7.959], [-3.958, -1.327, -7.896], [-7.86, -1.445, -7.727], [-7.871, 4.263, -7.894], [-7.861, -5.546, -5.941], [-5.899, 1.41, -5.89], [-7.855, 0.077, -5.857], [-9.826, -4.193, -5.876], [-3.946, -5.542, -5.932], [-1.975, 1.406, -5.908], [-3.94, 0.067, -5.899], [-5.895, -4.182, -5.917], [-3.94, -11.06, -5.891], [-1.985, -4.178, -5.853], [-7.861, -6.951, -3.931], [-5.896, 2.732, -3.931], [-7.861, -1.39, -3.931], [-9.826, -2.83, -3.931], [-3.93, -6.951, -3.931], [-5.896, -8.391, -3.931], [-3.93, -1.39, -3.931], [-5.896, -2.83, -3.931], [-7.861, 4.171, -3.931], [-1.965, -2.83, -3.931], [-7.861, -5.512, -1.965], [-5.896, 1.39, -1.965], [-7.861, 0.049, -1.965], [-9.826, -4.171, -1.965], [-3.93, -5.512, -1.965], [-1.965, 1.39, -1.965], [-3.93, 0.049, -1.965], [-5.896, -4.171, -1.965], [-3.93, -11.073, -1.965], [-1.965, -4.171, -1.965], [-7.861, -6.951, 0.0], [-5.896, 2.732, 0.0], [-7.861, -1.39, 0.0], [-9.826, -2.83, 0.0], [-3.93, -6.951, 0.0], [-5.896, -8.391, 0.0], [-3.93, -1.39, 0.0], [-5.896, -2.83, 0.0], [-7.861, 4.171, 0.0], [-1.965, -2.83, 0.0], [-7.861, -5.512, 1.965], [-5.896, 1.39, 1.965], [-7.861, 0.049, 1.965], [-9.826, -4.171, 1.965], [-3.93, -5.512, 1.965], [-1.965, 1.39, 1.965], [-3.93, 0.049, 1.965], [-5.896, -4.171, 1.965], [-3.93, -11.073, 1.965], [-1.965, -4.171, 1.965], [-7.861, -6.951, 3.931], [-5.896, 2.732, 3.931], [-7.861, -1.39, 3.931], [-9.826, -2.83, 3.931], [-3.93, -6.951, 3.931], [-5.896, -8.391, 3.931], [-3.93, -1.39, 3.931], [-5.896, -2.83, 3.931], [-7.861, 4.171, 3.931], [-1.965, -2.83, 3.931], [-7.867, -5.544, 5.958], [-5.892, 1.41, 5.922], [-7.825, 0.045, 5.9], [-9.834, -4.156, 5.924], [-3.944, -5.508, 5.88], [-1.963, 1.362, 5.863], [-3.945, 0.067, 5.85], [-5.914, -4.195, 5.851], [-3.92, -11.088, 5.904], [-1.953, -4.186, 5.892], [-3.98, -1.415, 7.741], [-7.837, 4.186, 7.888], [-1.973, -2.779, 7.807], [-4.095, -6.838, 7.925], [-7.775, -1.513, 7.894], [-7.87, -6.962, 7.988], [-5.954, -8.459, 7.826], [-5.899, 2.719, 7.928], [-9.904, -2.797, 7.885], [-5.749, -3.091, 7.926], [-5.29, -4.986, 9.675], [-4.153, -0.074, 9.726], [-7.825, 0.087, 9.73], [-1.994, -4.228, 9.642], [-7.753, 5.674, 9.832], [-2.042, 1.23, 9.799], [-5.914, 1.52, 10.004], [-9.945, -3.839, 9.992], [-7.512, -6.204, 10.317], [-3.048, -6.78, 10.578], [-7.343, -3.04, 10.635], [-4.565, -1.754, 11.367], [-3.583, -3.92, 11.583], [-5.791, -8.292, 11.549], [-8.352, 2.029, 11.848], [-7.493, 4.656, 12.032], [-8.414, -0.852, 12.054], [-5.022, 3.237, 12.367], [-2.413, -0.211, 12.39], [-5.903, -5.67, 12.628], [-10.681, -4.269, 13.798], [-6.026, -1.351, 13.628], [-7.362, -3.845, 14.383], [-2.398, -5.275, 14.194], [-6.39, -8.582, 14.376], [-1.441, -2.54, 14.704], [-4.898, 1.119, 14.292], [-8.266, -6.151, 14.686], [-3.923, -7.391, 15.094], [-1.108, 0.095, 14.909], [-4.357, -3.189, 15.269], [-8.252, -1.724, 15.456], [-3.477, -0.477, 16.12], [-7.347, 0.906, 16.247], [-5.582, -5.664, 16.639], [-8.839, -4.56, 17.098], [-4.526, 2.835, 16.803], [-7.692, 4.287, 17.004], [-4.768, -9.27, 17.093], [-6.183, -2.247, 17.459], [-9.978, -1.31, 17.638], [-2.832, -3.461, 17.723], [-8.244, 1.758, 19.788], [-5.231, 0.412, 19.243], [-2.059, -0.59, 19.64], [-7.888, -1.514, 20.64], [-6.741, -4.55, 19.777], [-10.834, -3.805, 20.101], [-8.564, -5.272, 22.24], [-3.727, -5.714, 20.291], [-9.587, -6.964, 19.524], [-6.326, -8.049, 19.763]]}}], "notes_on_the_results": {"notes": ["in cell 1 the two interfaces together are rich in the semiconductor's anions, as the search could choose among a face's endings and add atoms; a real contact with fewer to draw on could have another barrier", "in its cell the two crystals have mixed, so the interface isn't abrupt: the barrier there is that of the mixed layer found, and not of the contact's own crystal and face, and the interface energy includes the heat of that reaction, as far as this thin cell and short search let it go", "the search could add or remove atoms at the chemical potentials given, as if from a reservoir, and the interface energy includes what that gained; had the two crystals been their only source, with pure elements left over or the alloy's proportions shifted, the same cells would give −2.75 J/m², or less if those elements reacted in turn", "in cell 1 the thin contact has sheared, changed its structure or lost its order, as most atoms in its middle have left its crystal's sites, and the interface energy includes what that gained"]}, "run_times": ["structure search with the learned potential PET-MAD, 2 runs (189 to 201 atoms): 846 to 1,185 s each on 16 vCPUs (AMD EPYC).", "r²SCAN relaxation in our DFT code (189 atoms): 451 s on 60 vCPUs (AMD EPYC).", "r²SCAN single point in our DFT code (189 atoms): 534 s on 60 vCPUs (AMD EPYC)."]}